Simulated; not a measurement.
{"material": "amorphous SiO₂/largely crystalline HfO₂ with an oxide layer of 75% Nb and 25% Ga", "family": "dipole layers between amorphous silica and largely crystalline hafnia", "design": {"dopant": "Ga", "codopant": "Nb", "share": 75}, "added_cations_1e14_per_cm2": {"Ga": 1.81, "Nb": 5.44}, "method": "Learned potentials made this structure. NEP89 quenched the two films, and PET-MAD relaxed them, and then, with every mass set to 25 u, melted the middle of the stack at 5000 K, held it at 3200 K for 4.5 ps, cooled it to 1400 K in 9 ps and then to 100 K, and relaxed it. r²SCAN at 500 eV (PAW, Γ point, dipole correction) then relaxed it for up to 12 steps, towards 0.12 eV/Å. Atoms tagged 0 stayed where the potentials put them, and those tagged 2 moved as one body. The undoped stacks' and crystalline oxides' values were calculated beforehand in the DFT code, with the same PAW files. A threshold shift is the vacuum step of a blank, which is the same stack with a layer of HfO₂, less this stack's.", "check_against_measurements": "This method missed its check: for six elements, differences between mean shifts were 0.32 V off, where 0.25 was allowed and predicting no change gives 0.44. That supports a large change's direction, and not its size. The other quantities are unchecked. No measured shift was compared for Ga. No measured shift was compared for Nb.", "limits": "There is no silicon channel, gate metal or fixed charge, and the layer was put at the interface by hand. The potentials have no explicit long-range electrostatics. PET-MAD's energies favour large dipoles more than r²SCAN's do, so it probably exaggerates differences between layers. The slab's free faces can set its gap. The melt's height is fixed by an assumed volume for each oxide, which the added thickness mostly repeats.", "note": "This is one small glass. Its step scatters from glass to glass by 0.6 to 1.2 V, depending on the layer, so only the mean of many is a prediction. A state's shares are as the DFT code divides it among the atoms, and another division would give other shares.", "zero_of_the_shifts": "The blank only adds HfO₂ to HfO₂, which should shift nothing, yet its vacuum step lies 0.26 ± 0.05 V from that of the stack with no layer, for an unknown cause. So the zero of these shifts is unsure by about that much, and those from the blank were mostly more negative than the measured ones. This layer's mean shift is negative from the blank and positive from the stack with no layer, so the calculation doesn't show which way it moves a threshold.", "threshold_shift_of_all_cells_V": {"mean": -0.053, "standard_error": 0.064, "cells": 125, "mean_from_the_stack_with_no_layer": 0.201}, "r2SCAN": {"vacuum_step_hafnia_less_silica_eV": -1.167, "slab_gap_eV": 3.292, "highest_filled_state_shares": {"O": 0.95, "Si": 0.0, "Hf": 0.04, "Ga": 0.0, "Nb": 0.0}, "lowest_empty_state_shares": {"O": 0.31, "Si": 0.02, "Hf": 0.0, "Ga": 0.0, "Nb": 0.67}, "threshold_shift_V": 0.433, "largest_force_left_eV_per_angstrom": 0.101, "dopants": {"Ga": {"effective_coordination_number": 3.99, "oxygen_bond_angstrom": 1.875, "share_of_its_oxygens_on_Si": 0.44, "share_of_its_oxygens_on_Hf": 0.33}, "Nb": {"effective_coordination_number": 4.55, "oxygen_bond_angstrom": 1.906, "share_of_its_oxygens_on_Si": 0.4, "share_of_its_oxygens_on_Hf": 0.36}}, "Si_O_Si_bridges": 40, "oxygens_on_one_Si": 16, "O_O_bonds": 0}, "structure_from_the_learned_potentials": {"cell_angstrom": [10.5, 10.5, 30.0], "elements": "O O Si O O O O O O O Si O O O Si Si O O Si Si O O Si Si O O Si O Si Si O Si Si Si Si Si O Si Si O Si O Si O O O O O Si O O O O O O Si O O O O O O O Si O O Si O O O O O O Hf Hf Hf O O O Hf O O O O O Hf O O O Hf Hf Hf O O O Hf O O O O O Hf O O O O O O O Hf O O O O Hf O Hf O O Hf Hf O O O Hf O O O O O Hf O Hf Hf Hf Hf O Hf O O O Hf O Hf O Ga O O O Nb Ga O O Nb O O O Nb O O O O Nb Nb O O Nb O O O", "tags": "10100010110100101111011010000011100011111111101011110000100000100001011122112221211122111112122221211212212122121111121221112222222111121112222111111111111111111111111111", "positions_angstrom": [[8.584, 8.659, 10.437], [10.096, 2.97, 6.419], [1.315, 9.904, 11.588], [10.276, 7.886, 8.542], [8.275, 9.634, 7.899], [0.673, 5.413, 7.66], [8.094, 4.797, 10.736], [6.567, 9.819, 5.754], [1.201, 6.351, 10.111], [1.389, 0.748, 12.516], [7.968, 6.648, 6.768], [7.424, 2.45, 15.389], [10.433, 0.871, 7.963], [6.603, 4.826, 8.76], [8.934, 3.165, 15.385], [10.237, 1.318, 6.409], [3.743, 3.477, 17.039], [1.262, 0.837, 16.35], [6.539, 2.06, 11.318], [2.267, 5.557, 11.041], [8.426, 7.992, 5.912], [3.275, 2.298, 11.568], [6.404, 1.536, 14.442], [3.906, 7.888, 8.318], [3.48, 6.504, 11.527], [9.047, 0.356, 5.784], [1.273, 0.52, 8.794], [5.052, 3.951, 6.938], [8.095, 9.594, 6.286], [8.754, 8.41, 8.85], [5.837, 3.528, 10.988], [4.778, 7.347, 11.117], [3.099, 2.744, 10.024], [2.573, 0.771, 6.254], [4.541, 2.48, 7.389], [5.128, 10.182, 6.419], [2.82, 9.356, 11.473], [10.214, 0.591, 15.885], [9.179, 8.219, 11.89], [8.017, 8.454, 13.019], [6.538, 4.866, 10.368], [5.312, 8.446, 12.252], [2.765, 1.555, 12.945], [2.804, 4.338, 10.121], [1.541, 5.179, 12.459], [2.347, 10.496, 7.69], [8.038, 2.201, 10.6], [4.578, 6.407, 8.169], [9.015, 3.51, 10.348], [10.142, 3.712, 11.505], [5.96, 6.265, 10.932], [4.004, 0.567, 13.276], [7.896, 7.128, 8.337], [5.435, 1.147, 7.101], [3.135, 2.264, 6.593], [9.962, 4.317, 7.381], [5.736, 0.713, 10.907], [4.354, 2.448, 8.996], [2.32, 7.533, 8.079], [6.473, 6.124, 6.411], [8.878, 5.3, 6.658], [1.109, 0.936, 5.574], [4.455, 8.28, 9.814], [0.96, 6.769, 8.554], [9.624, 3.639, 8.828], [4.681, 8.892, 7.304], [5.628, 5.337, 7.561], [1.848, 1.921, 9.41], [3.78, 10.468, 5.495], [0.109, 8.946, 12.173], [9.871, 1.898, 14.978], [0.84, 10.11, 10.033], [5.921, 5.682, 22.494], [7.176, 2.18, 24.076], [8.868, 0.355, 18.988], [6.213, 2.273, 20.329], [8.644, 5.684, 22.681], [5.922, 2.181, 22.494], [5.884, 0.432, 24.451], [3.452, 3.941, 19.134], [5.882, 7.437, 24.45], [2.132, 7.404, 20.705], [7.314, 2.37, 18.424], [4.76, 5.672, 18.954], [0.629, 3.933, 24.442], [9.76, 7.433, 22.969], [9.984, 2.182, 18.932], [7.356, 7.461, 20.652], [7.357, 4.076, 20.283], [3.58, 0.386, 19.157], [5.803, 2.887, 16.946], [7.178, 9.179, 24.076], [8.975, 3.88, 16.808], [3.396, 2.183, 22.69], [5.924, 9.178, 22.492], [9.758, 3.933, 22.968], [0.63, 0.432, 24.443], [4.741, 7.308, 20.869], [8.646, 9.182, 22.682], [4.782, 3.884, 20.796], [10.134, 9.205, 18.908], [4.508, 7.435, 22.98], [7.363, 0.583, 20.456], [8.325, 7.431, 24.499], [3.07, 3.933, 24.502], [2.091, 0.348, 20.535], [5.882, 3.935, 24.451], [10.161, 9.666, 15.036], [8.323, 3.933, 24.494], [1.921, 9.182, 24.076], [10.047, 3.906, 20.806], [0.628, 7.432, 24.443], [7.598, 9.202, 18.793], [1.848, 8.153, 16.037], [6.232, 5.767, 20.349], [2.029, 3.91, 20.57], [0.908, 2.147, 20.365], [0.672, 5.677, 22.486], [6.738, 10.415, 14.519], [1.922, 5.68, 24.074], [7.177, 5.683, 24.076], [10.075, 7.439, 20.792], [9.453, 7.49, 16.966], [4.864, 2.171, 18.805], [9.759, 0.434, 22.97], [3.394, 9.185, 22.69], [3.07, 0.433, 24.505], [3.394, 5.684, 22.688], [0.669, 2.181, 22.488], [8.325, 0.431, 24.497], [4.51, 0.434, 22.981], [4.829, 0.546, 20.817], [8.819, 7.521, 19.042], [0.955, 9.147, 20.385], [6.322, 9.273, 20.404], [4.51, 3.935, 22.979], [10.071, 0.404, 20.809], [8.867, 3.844, 18.816], [10.469, 6.558, 14.338], [0.671, 9.178, 22.488], [8.642, 2.182, 22.682], [1.923, 2.182, 24.074], [3.068, 7.433, 24.503], [0.814, 5.624, 20.373], [4.784, 9.103, 19.182], [4.465, 10.173, 11.751], [1.13, 3.775, 16.34], [9.151, 4.209, 14.129], [2.323, 5.767, 18.868], [2.274, 2.524, 16.152], [6.078, 6.411, 16.992], [6.681, 2.036, 12.947], [9.11, 0.454, 17.022], [0.024, 7.894, 15.593], [9.86, 5.659, 18.954], [5.122, 1.857, 15.35], [4.511, 8.793, 14.813], [10.189, 5.145, 12.843], [2.47, 2.502, 14.22], [2.43, 8.915, 18.725], [2.316, 2.129, 18.768], [7.236, 6.28, 18.432], [3.559, 8.888, 16.381], [6.39, 8.637, 14.085], [9.455, 6.602, 11.947], [6.707, 7.474, 15.434], [3.516, 7.346, 19.349], [3.818, 0.069, 17.079], [6.054, 4.707, 16.461], [4.451, 7.448, 17.213]]}, "structure_after_r2SCAN": {"cell_angstrom": [10.5, 10.5, 30.0], "elements": "O O Si O O O O O O O Si O O O Si Si O O Si Si O O Si Si O O Si O Si Si O Si Si Si Si Si O Si Si O Si O Si O O O O O Si O O O O O O Si O O O O O O O Si O O Si O O O O O O Hf Hf Hf O O O Hf O O O O O Hf O O O Hf Hf Hf O O O Hf O O O O O Hf O O O O O O O Hf O O O O Hf O Hf O O Hf Hf O O O Hf O O O O O Hf O Hf Hf Hf Hf O Hf O O O Hf O Hf O Ga O O O Nb Ga O O Nb O O O Nb O O O O Nb Nb O O Nb O O O", "tags": "10100010110100101111011010000011100011111111101011110000100000100001011122112221211122111112122221211212212122121111121221112222222111121112222111111111111111111111111111", "positions_angstrom": [[8.617, 8.725, 10.418], [10.096, 2.97, 6.419], [1.402, 9.886, 11.581], [10.276, 7.886, 8.542], [8.275, 9.634, 7.899], [0.673, 5.413, 7.66], [8.122, 4.697, 10.773], [6.567, 9.819, 5.754], [1.254, 6.343, 10.096], [1.509, 0.706, 12.538], [7.968, 6.648, 6.768], [7.748, 2.363, 15.216], [10.433, 0.871, 7.963], [6.603, 4.826, 8.76], [9.218, 3.142, 15.172], [10.237, 1.318, 6.409], [4.199, 3.553, 16.87], [1.602, 0.798, 16.181], [6.603, 1.98, 11.209], [2.34, 5.544, 10.996], [8.426, 7.992, 5.912], [3.33, 2.276, 11.534], [6.654, 1.482, 14.316], [3.906, 7.888, 8.318], [3.54, 6.49, 11.499], [9.047, 0.356, 5.784], [1.273, 0.52, 8.794], [5.052, 3.951, 6.938], [8.095, 9.594, 6.286], [8.754, 8.41, 8.85], [5.882, 3.45, 10.951], [4.854, 7.312, 11.09], [3.104, 2.732, 10.01], [2.573, 0.771, 6.254], [4.541, 2.48, 7.389], [5.128, 10.182, 6.419], [2.895, 9.325, 11.433], [10.574, 0.628, 15.649], [9.278, 8.2, 11.808], [8.166, 8.402, 12.972], [6.574, 4.803, 10.368], [5.422, 8.41, 12.198], [2.897, 1.525, 12.923], [2.865, 4.333, 10.07], [1.612, 5.099, 12.382], [2.347, 10.496, 7.69], [8.084, 2.115, 10.472], [4.578, 6.407, 8.169], [9.052, 3.431, 10.328], [10.236, 3.616, 11.411], [6.012, 6.203, 10.939], [4.135, 0.528, 13.216], [7.896, 7.128, 8.337], [5.435, 1.147, 7.101], [3.135, 2.264, 6.593], [9.962, 4.317, 7.381], [5.785, 0.647, 10.814], [4.354, 2.448, 8.996], [2.32, 7.533, 8.079], [6.473, 6.124, 6.411], [8.878, 5.3, 6.658], [1.109, 0.936, 5.574], [4.515, 8.258, 9.797], [0.96, 6.769, 8.554], [9.624, 3.639, 8.828], [4.681, 8.892, 7.304], [5.628, 5.337, 7.561], [1.84, 1.931, 9.396], [3.78, 10.468, 5.495], [0.21, 8.898, 12.13], [10.234, 1.952, 14.756], [0.888, 10.115, 10.042], [6.514, 5.693, 22.243], [7.769, 2.191, 23.824], [9.38, 0.344, 18.744], [6.75, 2.284, 20.086], [9.238, 5.695, 22.429], [6.515, 2.192, 22.242], [6.477, 0.442, 24.199], [3.97, 3.971, 18.917], [6.476, 7.448, 24.198], [2.69, 7.446, 20.463], [7.77, 2.437, 18.21], [5.298, 5.682, 18.69], [1.222, 3.944, 24.19], [10.354, 7.444, 22.717], [10.474, 2.178, 18.694], [7.92, 7.468, 20.429], [7.917, 4.095, 20.075], [4.115, 0.41, 18.924], [6.219, 2.926, 16.741], [7.771, 9.19, 23.824], [9.352, 3.876, 16.572], [3.99, 2.194, 22.438], [6.518, 9.189, 22.241], [10.352, 3.944, 22.716], [1.223, 0.443, 24.191], [5.319, 7.326, 20.606], [9.239, 9.193, 22.43], [5.343, 3.916, 20.545], [10.645, 9.209, 18.64], [5.102, 7.446, 22.728], [7.908, 0.598, 20.208], [8.919, 7.442, 24.247], [3.664, 3.944, 24.25], [2.641, 0.348, 20.276], [6.476, 3.946, 24.199], [10.468, 9.726, 14.782], [8.917, 3.944, 24.243], [2.514, 9.192, 23.824], [10.604, 3.914, 20.546], [1.222, 7.443, 24.191], [8.099, 9.204, 18.558], [2.077, 8.121, 15.809], [6.795, 5.776, 20.116], [2.561, 3.896, 20.334], [1.421, 2.152, 20.106], [1.265, 5.688, 22.234], [6.961, 10.376, 14.467], [2.516, 5.691, 23.823], [7.771, 5.694, 23.824], [10.64, 7.45, 20.531], [9.761, 7.542, 16.71], [5.342, 2.167, 18.596], [10.352, 0.444, 22.718], [3.987, 9.196, 22.438], [3.663, 0.444, 24.253], [3.988, 5.695, 22.437], [1.262, 2.192, 22.236], [8.918, 0.442, 24.246], [5.103, 0.444, 22.73], [5.397, 0.545, 20.573], [9.32, 7.522, 18.794], [1.476, 9.159, 20.119], [6.849, 9.281, 20.152], [5.104, 3.946, 22.727], [10.633, 0.402, 20.556], [9.373, 3.846, 18.567], [10.606, 6.559, 14.088], [1.264, 9.189, 22.236], [9.235, 2.193, 22.43], [2.516, 2.193, 23.822], [3.662, 7.444, 24.252], [1.34, 5.636, 20.118], [5.288, 9.122, 18.931], [4.546, 10.114, 11.699], [1.532, 3.704, 16.436], [9.236, 4.216, 13.944], [2.848, 5.773, 18.662], [2.679, 2.488, 16.132], [6.413, 6.386, 16.865], [6.873, 1.944, 12.814], [9.457, 0.502, 16.782], [0.273, 7.934, 15.299], [10.371, 5.671, 18.701], [5.402, 1.899, 15.214], [4.703, 8.758, 14.729], [10.25, 5.146, 12.655], [2.696, 2.504, 14.186], [2.912, 8.889, 18.424], [2.798, 2.123, 18.49], [7.706, 6.299, 18.211], [3.747, 8.889, 16.301], [6.55, 8.616, 14.019], [9.524, 6.59, 11.717], [6.956, 7.495, 15.364], [4.062, 7.352, 19.114], [4.154, 0.108, 16.852], [6.508, 4.724, 16.225], [4.736, 7.434, 17.05]]}, "run_times": ["melt and quench of 2 cells with the learned potential PET-MAD, 64 runs (170 atoms): 2,083 to 6,668 s each on 4 vCPUs (AMD EPYC, Intel Xeon).", "r²SCAN relaxation, 128 runs (170 atoms): 102 to 1,479 s each on 16 vCPUs (AMD EPYC, Intel Xeon).", "HSE06 single point, 4 runs (170 atoms): 487 to 857 s each on 16 vCPUs (AMD EPYC, Intel Xeon)."]}